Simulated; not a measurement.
{"formula": "Ba2VN3", "space_group": "Cmce", "property": "point defect", "of": {"defect": "S on N's site", "site": ["N", "8f", 0, 0.0961, 0.3658]}, "method": {"name": "r²SCAN supercell at one k-point, searched from several starting structures in PBEsol, relaxed in VASP, given its energies by single points in our DFT code, corrected for its size, and set against HSE06's band edges", "program": "VASP 6.6.1 for the supercells' structures, with our DFT code for their energies, our DFT code for the band edges and the permittivity, and pydefect 0.10.1 for the correction", "known_error": "Twenty donors' levels were 0.15 eV from measured ones on average, but the seven deeper than 0.1 eV were 0.4 off and the worst 1.4; formation energies were 0.5 eV off for Schottky and Frenkel pairs, nearly all in halides, and a like calculation of neutral oxygen vacancies was 0.8 eV off. All those tests but the oxygen vacancies' had VASP's energies for the supercells, and not our DFT code's. The cells weren't relaxed again in our DFT code, which would usually change the energies only slightly. A capture's relaxation and emission peak are more sensitive to that."}, "notes": ["The remaining notes are on the crystal's structure and ground state.", "The gap in r²SCAN is typically 20 to 30% too narrow, by our tests."], "caution": "Some of these results are doubtful; see the notes after them.", "structure": {"cell": {"a": 5.885, "b": 11.576, "c": 12.998}, "sites": [["Ba", "8f", 0, 0.0558, 0.1456], ["Ba", "8f", 0, 0.1411, 0.5775], ["V", "8f", 0, 0.245, 0.3321], ["N", "8e", 0.25, 0.277, 0.25], ["N", "8f", 0, 0.0961, 0.3658], ["N", "8f", 0, 0.1665, 0.9426]], "relaxed_in": "r²SCAN", "starting_structure": "a calculated one from the Materials Project"}, "values": {"host_band_gap_eV": 2.4, "stable_charges": [1, 0], "further_charges_may_be_stable": true, "transition_levels": [{"charges": "+1/0", "above_valence_band_eV": 2.02, "below_conduction_band_eV": 0.39, "kind": "electron localised at the defect"}], "formation_energy_with_fermi_level_at_valence_band_top_eV": {"+1": -0.23, "0": 1.79}, "formation_energy_with_fermi_level_in_mid_gap_eV": 0.97, "growth_for_these_energies": {"favours_the_defect": "most", "chemical_potentials_from_elements_at_0_K_eV": {"S": -3.34, "N": -1.03}, "in_equilibrium_with": ["solid BaS from the Materials Project", "solid VN from the Materials Project"]}, "unpaired_electrons": {"+1": 0, "0": 1}, "capture_of_a_carrier": {"charge_before": 0, "captures": "hole", "zero_phonon_line_eV": 2.02, "relaxation_energy_eV": 0.39, "mean_phonon_energy_meV": 84, "huang_rhys_factor": 4.6, "classical_barrier_to_nonradiative_capture_eV": 1.7, "emission_peak_if_radiative_eV": 1.63, "emission_width_at_300_K_eV": 0.44}}, "ground_state": {"method": "r²SCAN", "program": "our DFT code", "energy_above_hull_meV_per_atom": 0, "magnetic_order": "none"}, "notes_on_the_results": {"notes": ["Charges from +1 to −1 were calculated, in a supercell of 72 atoms whose images lie 10.6 Å apart. There, at one mean-value k-point, away from Γ, VASP relaxed eleven defect structures with PBEsol, and then, with r²SCAN, the best at each charge that the defect held. A relaxation stops, often at its first step in the second functional, once it is predicted to gain under 4 meV more in the first or 8 meV in the second, and that gain is counted. One that runs out of steps may have up to 50 meV left. The size correction (after Kumagai and Oba) uses a static permittivity of 18 to 26 by axis. Of three sites it is on the one that is lowest at a charge of +1, by 0.05 and 1.14 eV in PBEsol. Its other charges were started only there, and on another site its levels may differ.", "Aligned by the mean electrostatic potential, HSE06's valence-band top lies 0.40 eV below r²SCAN's, and its conduction-band bottom 0.26 eV above r²SCAN's, whose gap is 1.75 eV with the supercell's settings. Unless it is said below, a deep level stays put while those edges move, so its depth changes by that edge's shift.", "The formation energies and levels are from single points in our DFT code with r²SCAN, at the same k-point, on the structures that VASP relaxed: the perfect cell's and the defect's at a charge of +1, and also as the trapped electron distorts it. The elements' energies are our DFT code's too, as the chemical potentials are. The structures, the spins, the orbitals that decide which states count and the relaxation that follows a capture are VASP's. So are r²SCAN's own gap and band edges above.", "At the level (+1/0) the electron is localised on a single V (one with 3 N and 1 S neighbours). Its energy is taken from the orbital that it fills, in the distorted cell with that orbital empty, since r²SCAN would spread it out, and moves with the conduction-band bottom from r²SCAN to HSE06. It isn't known whether the defect can turn negative, since no starting structure put a second electron into the first one's distortion.", "At a charge of +1, it has 1 V at 2.24 Å and 5 Ba at 2.90 to 3.14 Å, where N had 1 V at 1.78 Å and 5 Ba at 2.80 to 2.98 Å. At a charge of 0 the defect has the localised electron. 65% of its orbital is on one V, with 12% in all on two more V nearby. The first V's 3 bonds to N, of 1.73 to 1.79 Å, lengthen by between 0.01 and 0.06 Å, and its bond to S, of 2.24 Å, lengthens by 0.03 Å.", "At a charge of 0 the defect can capture a hole from the valence-band top, which frees 2.02 eV. The atoms then move, by 1.3 amu^½ Å in mass-weighted distance, and give 0.39 eV to phonons, so the emission peaks at 1.63 eV. Of that relaxation, 0.17 eV is the correction for the cell's size, mostly for the ions' polarisation beyond it. The motion and its forces are only those within the cell. By the forces that set off that motion, the phonons' mean energy is 84 meV, and so the Huang–Rhys factor is 4.6. That makes the band 0.43 eV wide at half its height in the cold, and 0.44 eV at 300 K. The two states' parabolas cross 1.7 eV up, which is the classical barrier to capture without light. Any error in HSE06's gap passes into these energies. Stiff modes rule the phonons' mean energy, so the Huang–Rhys factor is a lower bound. In our tests in GaN, this method's emission peaks were 0.15 to 0.9 eV too low.", "At a charge of −1 the extra electrons spread widely from each of the search's usual starting structures that settled in PBEsol, whose conduction band lies too low. So three distorted starting structures were relaxed again at a k-point where that band lies 0.25 eV higher. None gave a settled structure with those electrons localised in the gap. A DX centre isn't ruled out.", "N₂ is taken as no richer than at 1000 K and 1 bar, and all else is at 0 K. With the Fermi level less than 0.23 eV above the valence-band top its energy is below zero, so it would form until it had pushed the Fermi level back. The supercell's shape and volume were held, and the strain around this S reaches its images, so the formation energies may be too high or too low.", "Only the nearest neighbours are listed, so longer bonds may be left out. HSE06 often makes so wide a gap too narrow, by a few tenths of an eV or, in the widest, by over 2 eV, so levels may lie further from one edge or both than is given, and one just inside the true gap may be missed. The edges' error also passes into the formation energies of charged states, and of those with a shallow or localised carrier.", "The remaining notes are on the crystal's structure and ground state.", "Learned potentials relaxed some other structures of this formula and put them higher, and DFT didn't calculate them, so one may still be lower."]}, "run_times": {"this_property": ["Our DFT code, r²SCAN single point (24 atoms, 24 k-points): 13 s on 4 vCPUs (AMD EPYC).", "Our DFT code, HSE06 single point with band energies (24 atoms, 24 k-points, bands at 1 k-point): 3.1 min on 16 vCPUs (AMD EPYC).", "Our DFT code, r²SCAN single point with band energies (24 atoms, 75 k-points, bands at 4 k-points): 8 s on 16 vCPUs (AMD EPYC).", "Our DFT code, r²SCAN DFPT Γ-point phonons, permittivity and Born charges with their ground state (24 atoms, 48 k-points, further k-points of its own for the field's response): 1.9 min on 16 vCPUs (AMD EPYC).", "pydefect, finite-size charge corrections, 14 runs: 2 to 3 s each on 4 vCPUs, summing to 31 s.", "Our DFT code, r²SCAN single point, 3 runs (72 atoms, 1 k-point): from 27 s to 36 s (charged cell) on 4 vCPUs (Intel Xeon), summing to 96 s.", "Our DFT code, r²SCAN single point with band energies (24 atoms, 75 k-points, bands at 13 k-points): 31 s on 4 vCPUs (Intel Xeon).", "Its runs, timed or not, include those on the perfect crystal, and any on an element, but not those behind its hull of competing phases."]}}